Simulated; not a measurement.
{"material": "amorphous Zn₅₈In₂₄Ge₁₂Sn₆ oxide", "family": "amorphous oxide semiconductors", "design": {"base": "Zn", "second": "In", "second_percent": 24, "third": "Sn", "third_percent": 6, "fourth": "Ge", "fourth_percent": 12}, "nominal_atomic_percent": {"Ge": 5.22, "In": 10.43, "O": 56.52, "Sn": 2.61, "Zn": 25.22}, "method": "One cell of this glass, which learned potentials quenched from the melt and DFT then relaxed. One cell's values scatter about the glass's. Springs kept the hot anions from pairing. So fast a quench leaves more disorder than a real glass has, and the composition may really crystallise or unmix. VASP then calculated the cells in r²SCAN+rVV10 at one k-point, without spin. A cell counts as relaxed if no force is over 0.15 eV/Å. A learned potential proposes how the ions follow a strain or a field, and directions in which it slides are pinned. That can leave one cell's modulus a fifth too high. The moduli are Voigt's averages, an upper bound. Neighbours are counted within 1.32 times the cation's usual distance to its three nearest anions, and their means are over the cations. The mean bond length averages each kind of bond's median. The formation energy is from the elements' crystals and molecules, whose runs had their own cutoff and k-meshes, with no correction. The electrons' responses are plain r²SCAN's. The spectrum is of independent electrons on a finer mesh, with the empty bands raised by HSE06's shift. Tauc's line is fitted where α is 30,000 to 200,000 per cm, and no gap is given where it ends well below the cells' lowest transitions. The index is at 633 nm, from ε∞ in a finite field, with that spectrum's dispersion.", "check_against_measurements": {"summary": "Against measurements on dense films and bulk glasses of oxides and oxynitrides, this method's mean error, and its root-mean-square error in a change, were: density 1% low and 5% (45 cases); Young's modulus 18% low and 21% (29 cases); index 1% high and 3% (34 cases); dielectric constant κ 3% low and 37% (76 cases); Tauc gap 13% low and 23% (31 cases, and 1 with no value). Over amorphous materials of all sorts, they were 1% high and 2% for 50 bond lengths, and 1% high and 13% for 53 coordination numbers. No formation energy or thermal conductivity was compared.", "properties": {"density": {"bar": "met", "least_change_taken_as_resolved": "12%"}, "Young's modulus": {"bar": "missed, with an error in a change of 21% (23% among films), against a bar of 11% and 64% for predicting no change", "least_change_taken_as_resolved": "26%"}, "refractive index": {"bar": "missed, with an error in a change of 4.1% among films, against a bar of 3.5% and 19% for predicting no change", "least_change_taken_as_resolved": "7%"}, "dielectric constant κ": {"bar": "missed, with an error in a change of 37% (45% among films), against a bar of 15% and 90% for predicting no change", "least_change_taken_as_resolved": "57%"}, "mean bond length": {"bar": "missed, with an error in a change of 2.7% among films, against a bar of 2% and 22% for predicting no change", "least_change_taken_as_resolved": "4%"}, "mean coordination number": {"bar": "missed, with an error in a change of 13% (15% among films), against a bar of 10% and 69% for predicting no change", "least_change_taken_as_resolved": "17%"}}}, "atoms_in_the_cell": {"Ge": 5, "In": 10, "O": 56, "Sn": 3, "Zn": 25}, "density_g_per_cm3": 5.854, "youngs_modulus_gpa": 98.662, "mean_coordination": 4.628, "mean_bond_length_angstrom": 2.02, "formation_energy_ev_per_atom": -1.668, "bulk_modulus_gpa": 90.107, "shear_modulus_gpa": 37.443, "failures": [], "structure_from_the_learned_potential": {"cubic_cell_side_angstrom": 10.851, "positions_angstrom": {"Ge": [[3.81, 5.722, 6.933], [5.976, 10.167, 0.069], [6.961, 5.038, 2.163], [4.445, 1.576, 2.881], [8.05, 3.303, 5.952]], "In": [[8.892, 1.708, 8.827], [9.044, 7.02, 1.661], [6.447, 7.027, 9.912], [10.821, 7.404, 9.744], [8.215, 1.964, 1.112], [5.624, 2.818, 10.568], [10.382, 4.117, 3.5], [9.049, 4.658, 9.347], [4.142, 10.5, 5.072], [2.833, 0.61, 0.276]], "O": [[5.742, 9.515, 1.694], [5.745, 5.781, 3.222], [6.675, 3.366, 1.719], [10.833, 8.538, 5.92], [7.508, 4.952, 5.841], [0.088, 7.669, 2.71], [8.583, 5.289, 2.846], [10.49, 2.984, 9.557], [1.826, 6.966, 10.687], [8.317, 0.363, 2.411], [2.117, 1.048, 9.16], [9.703, 8.591, 0.402], [7.87, 8.094, 6.737], [1.721, 2.063, 1.271], [4.442, 7.234, 10.236], [6.714, 2.278, 6.44], [9.93, 5.806, 0.062], [8.299, 10.791, 8.041], [4.996, 6.792, 6.225], [7.991, 10.533, 5.079], [1.974, 9.764, 0.983], [0.016, 10.815, 3.406], [6.732, 0.869, 10.776], [7.104, 6.269, 0.895], [10.17, 6.043, 8.097], [2.416, 9.307, 4.824], [7.415, 5.784, 8.688], [8.95, 2.741, 4.546], [4.506, 1.566, 1.131], [0.939, 2.694, 4.417], [5.682, 0.782, 3.834], [4.205, 5.022, 8.475], [8.385, 8.526, 3.002], [5.543, 8.887, 4.344], [9.523, 0.682, 10.638], [10.531, 5.497, 5.068], [0.092, 0.514, 6.656], [10.454, 9.166, 8.697], [4.793, 1.989, 8.78], [7.0, 9.031, 10.035], [2.582, 9.619, 7.749], [9.973, 3.038, 1.644], [3.267, 7.69, 2.235], [5.309, 10.189, 6.901], [9.263, 3.168, 7.234], [3.104, 0.436, 3.256], [1.508, 3.566, 6.954], [1.302, 4.834, 2.223], [4.327, 4.363, 0.508], [3.769, 3.082, 3.441], [3.604, 1.369, 6.306], [4.217, 4.296, 5.906], [7.719, 3.102, 9.985], [2.226, 6.449, 6.914], [4.367, 10.236, 10.077], [1.837, 4.244, 10.158]], "Sn": [[3.28, 5.581, 10.154], [7.015, 9.958, 3.349], [3.87, 0.263, 8.132]], "Zn": [[8.893, 9.787, 9.881], [5.001, 7.589, 2.951], [7.022, 0.32, 6.624], [6.106, 8.398, 6.247], [1.308, 1.391, 3.057], [3.196, 8.44, 0.27], [0.899, 10.524, 8.237], [1.933, 8.302, 6.473], [9.21, 0.866, 4.127], [0.088, 1.818, 0.317], [8.386, 6.335, 7.038], [2.897, 3.757, 1.785], [1.513, 2.96, 8.77], [0.623, 10.244, 5.176], [1.608, 6.709, 2.018], [9.969, 9.585, 2.133], [0.121, 2.366, 6.231], [4.943, 2.827, 7.041], [0.564, 5.286, 6.776], [10.448, 7.312, 4.526], [9.312, 9.347, 6.959], [5.798, 5.359, 5.072], [2.711, 3.008, 5.29], [0.329, 4.395, 0.551], [2.304, 9.336, 2.86]]}}, "structure_relaxed_by_dft": {"cubic_cell_side_angstrom": 10.765, "positions_angstrom": {"Ge": [[3.749, 5.662, 6.923], [5.94, 10.001, 0.114], [6.888, 4.985, 2.102], [4.518, 1.581, 2.881], [7.942, 3.271, 5.86]], "In": [[8.849, 1.695, 8.762], [8.933, 7.046, 1.637], [6.381, 6.908, 9.7], [10.726, 7.329, 9.602], [8.164, 1.874, 1.145], [5.597, 2.79, 10.499], [10.265, 4.143, 3.484], [8.966, 4.614, 9.27], [4.152, 10.416, 5.052], [2.8, 0.631, 0.322]], "O": [[5.822, 9.3, 1.742], [5.653, 5.742, 3.131], [6.609, 3.278, 1.753], [10.694, 8.486, 5.81], [7.418, 4.918, 5.684], [0.086, 7.689, 2.643], [8.516, 5.242, 2.754], [10.417, 2.972, 9.46], [1.795, 6.949, 10.576], [8.254, 0.252, 2.414], [2.077, 1.051, 9.12], [9.609, 8.547, 0.355], [7.787, 8.009, 6.794], [1.743, 2.111, 1.283], [4.393, 7.193, 10.033], [6.607, 2.264, 6.382], [9.825, 5.784, 0.056], [8.203, 10.719, 8.004], [4.919, 6.741, 6.216], [8.052, 10.426, 5.129], [1.777, 9.739, 1.014], [0.106, 10.745, 3.312], [6.697, 0.785, 10.708], [7.02, 6.216, 0.818], [10.071, 5.982, 8.015], [2.424, 9.242, 4.833], [7.304, 5.603, 8.514], [8.866, 2.695, 4.473], [4.509, 1.54, 1.126], [0.92, 2.739, 4.394], [5.72, 0.756, 3.849], [4.171, 4.877, 8.428], [8.217, 8.104, 3.331], [5.503, 8.807, 4.362], [9.502, 0.655, 10.574], [10.307, 5.586, 4.999], [0.086, 0.539, 6.59], [10.354, 9.087, 8.59], [4.749, 1.922, 8.757], [6.919, 8.899, 9.91], [2.53, 9.494, 7.766], [9.897, 3.005, 1.654], [3.287, 7.695, 2.113], [5.264, 10.096, 6.912], [9.153, 3.16, 7.157], [3.15, 0.425, 3.2], [1.494, 3.59, 6.895], [1.31, 4.835, 2.263], [4.335, 4.365, 0.54], [3.793, 3.062, 3.448], [3.551, 1.349, 6.281], [4.157, 4.271, 5.855], [7.666, 3.047, 9.946], [2.173, 6.406, 6.98], [4.27, 10.076, 10.123], [1.819, 4.218, 10.12]], "Sn": [[3.259, 5.544, 10.087], [7.076, 9.765, 3.435], [3.802, 0.237, 8.091]], "Zn": [[8.78, 9.71, 9.752], [5.073, 7.588, 2.782], [6.942, 0.338, 6.585], [6.036, 8.308, 6.271], [1.366, 1.439, 3.069], [3.118, 8.422, 0.169], [0.853, 10.465, 8.188], [1.832, 8.217, 6.428], [9.216, 0.836, 4.04], [0.12, 1.85, 0.312], [8.348, 6.232, 6.891], [2.91, 3.772, 1.819], [1.521, 2.972, 8.697], [0.635, 10.17, 5.109], [1.605, 6.705, 2.041], [10.578, 9.54, 1.738], [0.088, 2.392, 6.191], [4.868, 2.842, 7.053], [0.521, 5.297, 6.626], [9.885, 7.43, 4.401], [9.202, 9.327, 6.836], [5.688, 5.347, 4.982], [2.688, 2.997, 5.261], [0.316, 4.41, 0.598], [2.407, 9.268, 2.882]]}}, "run_times": ["melt and quench on the learned potential PET-MAD-S 1.6 (with VASP's single points, to correct its pressure), 6 runs (99 to 103 atoms): 2,162 to 4,962 s each on 16 vCPUs (AMD EPYC, Intel Xeon).", "r²SCAN+rVV10 relaxation in VASP, 6 runs (99 to 103 atoms): 1,190 to 3,091 s each on 16 vCPUs (AMD EPYC, Intel Xeon).", "r²SCAN response to a field in VASP, 4 runs (99 to 103 atoms): 1,954 to 4,298 s each on 16 vCPUs (AMD EPYC, Intel Xeon).", "r²SCAN response to a field in VASP (again, by damped steps, as the Born charges had missed their sum rule) (99 atoms): 6,114 s on 16 vCPUs (AMD EPYC).", "r²SCAN+rVV10 force constants in VASP, 4 runs (99 to 103 atoms): 1,507 to 2,116 s each on 16 vCPUs (AMD EPYC, Intel Xeon).", "r²SCAN+rVV10 elastic constants in VASP, 6 runs (99 to 103 atoms): 1,741 to 5,579 s each on 16 vCPUs (AMD EPYC).", "HSE06 levels in VASP, 4 runs (99 to 103 atoms): 202 to 804 s each on 16 vCPUs (AMD EPYC, Intel Xeon).", "r²SCAN optical spectrum in VASP, 4 runs (99 to 103 atoms): 1,129 to 1,988 s each on 16 vCPUs (AMD EPYC, Intel Xeon)."]}